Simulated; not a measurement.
{"formula": "CaMo2O7", "space_group": "P2_1", "property": "Pockels effect", "method": {"name": "r²SCAN perturbation theory for χ⁽²⁾, the Raman tensors, the Born charges and the vibrations at Γ, in a clamped cell at 0 K and at low optical frequency", "program": "The DFT code, with our own scripts for combining those by Veithen, Gonze and Ghosez's formula", "known_error": "In our tests on ten bulk crystals with gaps over 1.5 eV in r²SCAN, a main entry was typically 16% from the measured one and 0.6 to 1.3 times it, but three or four times off against films of AlN and GaN, and other entries were rougher."}, "notes": ["r is in Voigt's notation, with x along a, y along b and z normal to both. Symmetry gives the entries that aren't listed, and all change sign in the inverted crystal.", "Each largest value is over all polarisations of the light and directions of the field. The field's sense, which isn't given, is the one that makes r positive, and its parts' signs follow that.", "A field E changes the refractive index n by −n³rE/2.", "The electrons' and the ions' parts are given for the six largest entries only.", "The remaining notes are on the crystal's structure and ground state.", "In a wide-gap oxide of Ti, V, Nb, Ta, Mo or W, the gap in r²SCAN is typically 0 to 15% below the measured edge of absorption, by our tests."], "values": {"largest_r_pm_per_V": 1.61, "largest_n3r_pm_per_V": 7.02, "largest_n3r_over_the_permittivity_along_the_field_pm_per_V": 1.06, "of_the_largest_r": {"light_polarised": "at θ = 70° from z and φ = 131° from x", "field": "at θ = 58° from z and φ = −21° from x", "electrons_part_pm_per_V": 0.18, "ions_part_pm_per_V": 1.43, "clamped_permittivity_along_the_field": 6.95, "vibrations_that_give_most": [{"frequency_cm-1": 52, "part_pm_per_V": 0.76, "kinetic_energy": "68% on O and 28% on Mo"}]}, "of_the_largest_n3r_over_the_permittivity": {"light_polarised": "at θ = 72° from z and φ = 133° from x", "field": "at θ = 53° from z and φ = −46° from x", "refractive_index": 1.636, "r_pm_per_V": 1.5, "electrons_part_pm_per_V": 0.16, "ions_part_pm_per_V": 1.34, "clamped_permittivity_along_the_field": 6.22, "vibrations_that_give_most": [{"frequency_cm-1": 52, "part_pm_per_V": 0.62, "kinetic_energy": "68% on O and 28% on Mo"}]}, "r_pm_per_V": {"r61": 1.18, "r43": -0.85, "r12": 0.72, "r63": 0.5, "r22": 0.5, "r41": -0.49, "r32": -0.37, "r52": -0.04}, "electrons_parts_pm_per_V": {"r61": 0.2, "r43": -0.01, "r12": 0.19, "r63": -0.05, "r22": 0.03, "r41": -0.06}, "ions_parts_pm_per_V": {"r61": 0.98, "r43": -0.84, "r12": 0.53, "r63": 0.55, "r22": 0.47, "r41": -0.43}, "refractive_indices_for_light_polarised": {"along b": 1.628, "at θ = 53° from z and φ = 180° from x": 1.64, "at θ = 37° from z and φ = 0° from x": 1.729}}, "structure": {"cell": {"a": 6.99, "b": 7.333, "c": 7.359, "beta": 100.93}, "sites": [["Ca", "2a", 0.1264, 0, 0.0391], ["Mo", "2a", 0.2429, 0.1082, 0.5648], ["Mo", "2a", 0.3541, 0.5095, 0.0878], ["O", "2a", 0.1019, 0.0457, 0.7267], ["O", "2a", 0.1699, 0.9959, 0.3533], ["O", "2a", 0.1865, 0.6843, 0.012], ["O", "2a", 0.2056, 0.3163, 0.0663], ["O", "2a", 0.2274, 0.3369, 0.5315], ["O", "2a", 0.4765, 0.9905, 0.0546], ["O", "2a", 0.4925, 0.548, 0.3247]], "relaxed_in": "r²SCAN", "starting_structure": "a calculated one from the Alexandria database"}, "ground_state": {"method": "r²SCAN", "program": "dft", "energy_above_hull_meV_per_atom": 98, "magnetic_order": "none"}, "notes_on_the_results": {"notes": ["The electrons' response keeps r²SCAN's own gap, which is about 4.0 eV on its k-mesh, though a mesh can miss the band edges. The cell is clamped, as above its acoustic resonances, so the part that a piezoelectric strain adds is left out.", "An assumed error of 0.06 eV/Å² in the force constants could change the largest r by about 0.34 pm/V.", "The product n³r is largest for about the same light and field as r.", "An assumed error of 0.06 eV/Å² in the force constants could change the r in the largest n³r over the permittivity by about 0.35 pm/V."]}, "run_times": {"this_property": ["r²SCAN DFPT Raman tensors and χ⁽²⁾ with their ground state (20 atoms, 3×3×3 k-mesh, further k-points of its own for the field's response): 50 s on 16 vCPUs (AMD EPYC).", "r²SCAN DFPT Γ-point phonons, permittivity and Born charges with their ground state (20 atoms, 24 k-points, further k-points of its own for the field's response): 52 s on 16 vCPUs (AMD EPYC).", "Together these used 27 vCPU-minutes."]}}